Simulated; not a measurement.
{"formula": "CaBe2As2", "space_group": "P-3m1", "property": "lattice thermal conductivity", "of": {"temperature_K": 600}, "method": {"name": "the phonons' Boltzmann equation with three-phonon, four-phonon and isotope scattering, and wave-like tunnelling between branches, on forces from r²SCAN", "program": "The DFT code, phono3py 4.13 and FourPhonon 1.3, with our own scripts for the force constants", "known_error": "In our test of r²SCAN near 300 K on 44 crystals that are bonded in three dimensions, it lay typically 13% above single crystals' measured values and 50% above polycrystals', and one in ten was off by a factor of 2."}, "notes": ["The crystal is taken as perfectly ordered, and any mixing of its elements on one kind of site, as in a solid solution, would usually lower the conductivity, and greatly if their masses differ widely.", "The conductivity is a mean over directions, for the perfect lattice as it is at 0 K, whether or not that survives to this temperature.", "The force constants were fitted to the forces in 114 randomly displaced supercells, with Born charges found by perturbation theory with r²SCAN.", "The strongest bonds set the cubic forces' share, which says little of a loosely held atom.", "The carriers' medians are weighted by the heat that each mode carries, and that of the free path needn't be the product of the other two. These medians follow whichever modes still carry the heat, so more scattering can raise them.", "Branches are counted from the lowest at each wavevector.", "The phonons' mesh has 2,601 wavevectors, and a listed mode's share of the heat is that of all its equivalent wavevectors together. The modes nearest Γ also stand for the longer waves that the mesh misses, so their shares, and those of the lowest frequencies, depend on the mesh. The four-phonon rates are sampled at random, so the lifetime and share of a mode that is scattered mostly that way can be far off.", "Tunnelling between branches is in the conductivity, and is left out of the shares of the heat and of the medians.", "The grains' walls are taken to scatter every phonon. The values by axis within one grain have the bulk crystal's tunnelling.", "Wavevectors q are in the reciprocal axes of the conventional cell."], "structure": {"cell": {"a": 3.873, "c": 6.788}, "sites": [["Ca", "1a", 0, 0, 0], ["Be", "2d", "1/3", "2/3", 0.3766], ["As", "2d", "1/3", "2/3", 0.7193]], "relaxed_in": "r²SCAN", "starting_structure": "a calculated one from the Materials Project"}, "values": {"conductivity_W_per_m_K": 11, "conductivity_by_axis_W_per_m_K": {"a": 13, "b": 13, "c": 6.8}, "isotopically_pure_conductivity_W_per_m_K": 11, "conductivity_in_100_nm_grains_W_per_m_K": 8.4, "conductivity_by_axis_within_one_100_nm_grain_W_per_m_K": {"a": 10, "b": 10, "c": 5.0}, "frequency_below_which_heat_is_carried_in_100_nm_grains_cm-1": {"50%": 121, "90%": 175}, "percent_of_heat_by_the_lowest_three_branches_in_100_nm_grains": 63, "lattice_thermal_diffusivity_mm2_per_s": 4.8, "isochoric_heat_capacity_MJ_per_m3_K": 2.26, "heat_carriers": {"median_free_path_nm": 21, "median_speed_km_per_s": 3.0, "median_lifetime_ps": 7.2, "percent_of_heat_capacity_that_carries_half_the_heat": 5.3}, "frequency_below_which_heat_is_carried_cm-1": {"50%": 116, "90%": 168}, "percent_of_heat_by_frequency_cm-1": {"0 to 40": 10, "40 to 60": 8, "60 to 80": 9, "80 to 100": 11, "100 to 120": 16, "120 to 140": 20, "140 to 160": 13, "160 to 180": 6, "180 to 200": 3, "over 200": 4}, "percent_of_heat_by_branch": {"1": 22, "2": 25, "3": 20, "4": 13, "5": 13, "6": 2, "7 to 15": 5}, "modes_that_carry_the_most_heat": [{"branch": 1, "at": "q = (1/17, 0, 1/9)", "equivalent_wavevectors": 6, "frequency_cm-1": 26, "speed_km_per_s": 3.3, "lifetime_ps": 110, "percent_of_heat": 1.8}, {"branch": 3, "at": "q = (1/17, 0, 0)", "equivalent_wavevectors": 6, "frequency_cm-1": 37, "speed_km_per_s": 6.4, "lifetime_ps": 22, "percent_of_heat": 1.7}, {"branch": 2, "at": "q = (1/17, 0, 1/9)", "equivalent_wavevectors": 6, "frequency_cm-1": 30, "speed_km_per_s": 3.9, "lifetime_ps": 49, "percent_of_heat": 1.2}, {"branch": 3, "at": "q = (0, 1/17, 1/9)", "equivalent_wavevectors": 6, "frequency_cm-1": 45, "speed_km_per_s": 5.5, "lifetime_ps": 25, "percent_of_heat": 1.2}, {"branch": 3, "at": "q = (0, 0, 1/9)", "equivalent_wavevectors": 2, "frequency_cm-1": 34, "speed_km_per_s": 6.2, "lifetime_ps": 44, "percent_of_heat": 1.1}, {"branch": 2, "at": "q = (1/17, 0, 0)", "equivalent_wavevectors": 6, "frequency_cm-1": 24, "speed_km_per_s": 4.1, "lifetime_ps": 33, "percent_of_heat": 1.1}, {"branch": 1, "at": "q = (0, 1/17, 1/9)", "equivalent_wavevectors": 6, "frequency_cm-1": 31, "speed_km_per_s": 3.9, "lifetime_ps": 35, "percent_of_heat": 0.9}, {"branch": 3, "at": "q = (1/17, 1/17, 1/9)", "equivalent_wavevectors": 12, "frequency_cm-1": 70, "speed_km_per_s": 5.9, "lifetime_ps": 8.2, "percent_of_heat": 0.8}], "heat_capacity_weighted_anharmonic_linewidth_percent_of_frequency": 1.7, "cubic_forces_at_classical_thermal_displacements_percent_of_harmonic": 28, "four_phonon_percent_of_heat_carrying_phonons_scattering": 21, "tunnelling_percent_of_conductivity": 2}, "ground_state": {"method": "r²SCAN", "program": "dft", "energy_above_hull_meV_per_atom": 0, "magnetic_order": "none"}, "notes_on_the_results": {"notes": ["The conductivity would be 35% higher without four-phonon scattering, and 2% lower in the relaxation-time approximation.", "Our own correction for the longest sound waves, which phono3py's mesh samples poorly, gives 5% of the conductivity.", "By the fitted force constants, the lowest optical mode at Γ is 95 cm⁻¹, moving the atoms mostly perpendicular to c, with 90% of its kinetic energy on As; and the lowest mode of the waves that double the cell, at A, is 57 cm⁻¹, moving the atoms mostly perpendicular to c, with 74% of its kinetic energy on As and 19% on Ca.", "A separate calculation of its harmonic spectrum, by frozen waves, found no imaginary mode at its own wavevectors.", "The remaining notes are on the crystal's structure and ground state.", "At its size, the gap in r²SCAN is typically 20 to 40% too narrow, by our tests, and can be under half the real one."]}, "run_times": {"this_property": ["Drawing of randomly displaced supercells: 1 s on 4 vCPUs (Intel Xeon).", "r²SCAN single point, 114 runs: from 12 s (20 atoms, 20 k-points) to 33 s (30 atoms, 18 k-points) on 4 vCPUs (AMD EPYC), summing to 40 min.", "r²SCAN single point, 4 runs (30 atoms): from 9 s (3×3×3 k-mesh) to 15 s (36 k-points) on 16 vCPUs (AMD EPYC), summing to 51 s.", "r²SCAN DFPT permittivity and Born charges with their ground state (5 atoms, 196 k-points, 600-point k-mesh for the density and further k-points of its own for the field's response): 36 s on 4 vCPUs (Intel Xeon 6975P-C).", "phono3py and FourPhonon, phonon Boltzmann transport with three-phonon scattering and randomly sampled four-phonon processes, after a fit of force constants to given forces (5 atoms, 2,601 three-phonon q-points): 2.5 min on 16 vCPUs (Intel Xeon).", "Together these used 3.6 vCPU-hours."]}}